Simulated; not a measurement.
{"material": "amorphous Hf₀.₇Si₀.₃O₂ on monolayer MoTe₂", "family": "amorphous insulators on monolayer channels", "design": {"channel": "MoTe2", "host": "Hf", "guest": "Si", "share": 0.3, "nitrogen": 0}, "what": "one cell of amorphous Hf₀.₇Si₀.₃O₂", "formula": "Hf24O68Si10", "method": "Quenched from the melt with the learned potential PET-MAD, which also gave the vibrations, and relaxed with its cell in r²SCAN (our DFT code). The gap with vibrations is from one snapshot, so its difference from the gap at rest is noisy. A gap is at Γ. It passes over one filled level for every 20 anions, and up to as many empty ones that are spread over fewer than ten atoms. The optical permittivity is from r²SCAN in VASP.", "check_against_measurements": {"summary": "This method failed its check, against 20 barriers for holes by photoemission on MoS₂ and WS₂ of one or more layers. A change of insulator was 1.31 eV off (root mean square), where 0.5 was allowed and predicting no change gives 1.28. The values were 1.0 eV off, and the worst, one each of TiO₂ and ZnO, 2.5 eV. Three changes of channel on silica were 0.95 eV off, against 0.57. Six conduction edges by internal photoemission were from 0.4 eV too low to 1.4 eV too high. These figures are from before hydrogen was tethered to the anions in the melt. The channel's gap, which the barrier for electrons subtracts, is unchecked, as are the density, the permittivity and the bonds.", "properties": {}}, "caveats": ["By our own rule, a cell is partly crystallised if its cations' strongest Bragg peak is over half a perfect crystal's. Glassy ones have 0.15 to 0.4 of it, and some lie between.", "The hybrid's gaps of these glasses can miss those of real films by about 2 eV either way. Silica's is 9.9 eV against a measured 8.9 (Afanas'ev and Stesmans, 2000)."], "quench_ps": 13.8, "partly_crystallised": false, "density_g_cm3": 6.826, "optical_permittivity_zz": 3.478, "gap_ev": {"r2scan": 4.997, "hse06": 6.118, "dielectric_dependent_pbe0": 7.244, "dielectric_dependent_pbe0_with_vibrations": 6.957}, "cations": {"Hf": {"anions_around": 6.292, "median_bond_angstrom": 2.109}, "Si": {"anions_around": 4.0, "median_bond_angstrom": 1.63}}, "largest_force_left_ev_angstrom": 0.043, "structure_from_learned_potential": {"lattice_angstrom": [[11.224, 0.0, 0.0], [0.0, 11.224, 0.0], [0.0, 0.0, 11.224]], "sites_fractional": [["O", 0.5688, 0.8815, 0.0771], ["Hf", 0.6053, 0.7959, 0.4791], ["Hf", 0.4551, 0.9655, 0.2153], ["O", 0.6964, 0.4597, 0.2262], ["Hf", 0.5086, 0.5173, 0.6009], ["O", 0.1344, 0.4157, 0.5485], ["O", 0.0866, 0.235, 0.1585], ["Hf", 0.6151, 0.2688, 0.2517], ["O", 0.1199, 0.8497, 0.2216], ["O", 0.2457, 0.7996, 0.6421], ["Hf", 0.1827, 0.9874, 0.3838], ["O", 0.5163, 0.1403, 0.1593], ["O", 0.9063, 0.2203, 0.0286], ["O", 0.597, 0.8869, 0.8247], ["O", 0.387, 0.9868, 0.7752], ["Hf", 0.5551, 0.5396, 0.1462], ["O", 0.4553, 0.8922, 0.5598], ["O", 0.1951, 0.5568, 0.326], ["Hf", 0.2578, 0.7164, 0.2333], ["O", 0.4027, 0.6, 0.2295], ["O", 0.1196, 0.1794, 0.9345], ["Hf", 0.0791, 0.8602, 0.0018], ["O", 0.1821, 0.7075, 0.0546], ["O", 0.0023, 0.9104, 0.4001], ["O", 0.649, 0.6264, 0.5534], ["O", 0.6049, 0.6588, 0.003], ["O", 0.3772, 0.4483, 0.4895], ["O", 0.8612, 0.5357, 0.451], ["O", 0.0466, 0.928, 0.6452], ["O", 0.3611, 0.4848, 0.7081], ["Hf", 0.4083, 0.4177, 0.8814], ["Si", 0.3432, 0.7951, 0.5351], ["Si", 0.6614, 0.7701, 0.081], ["O", 0.8439, 0.0724, 0.4971], ["O", 0.6858, 0.9045, 0.5968], ["O", 0.3092, 0.0372, 0.2829], ["O", 0.5936, 0.372, 0.5499], ["Si", 0.9989, 0.8119, 0.2938], ["O", 0.6676, 0.6933, 0.2082], ["Hf", 0.4473, 0.8915, 0.9269], ["O", 0.481, 0.3868, 0.2295], ["O", 0.2532, 0.019, 0.5343], ["O", 0.3134, 0.5285, 0.9763], ["O", 0.4003, 0.2344, 0.5881], ["O", 0.362, 0.8281, 0.1564], ["Si", 0.8696, 0.3452, 0.7249], ["Hf", 0.2738, 0.3523, 0.6263], ["O", 0.0166, 0.6316, 0.5993], ["O", 0.5609, 0.473, 0.7729], ["Hf", 0.7495, 0.1667, 0.9315], ["Hf", 0.3381, 0.4472, 0.3235], ["O", 0.3648, 0.7423, 0.9049], ["Hf", 0.7879, 0.8434, 0.8408], ["Si", 0.5388, 0.2379, 0.5416], ["O", 0.8854, 0.7904, 0.2133], ["Hf", 0.9001, 0.2236, 0.4371], ["O", 0.1605, 0.172, 0.7025], ["O", 0.1594, 0.6473, 0.8299], ["Si", 0.1221, 0.2569, 0.8147], ["Si", 0.1146, 0.2595, 0.2971], ["O", 0.8274, 0.4847, 0.7287], ["O", 0.7951, 0.26, 0.3016], ["O", 0.1708, 0.9091, 0.865], ["O", 0.2732, 0.8098, 0.4043], ["Si", 0.2549, 0.6533, 0.9355], ["Hf", 0.0707, 0.7558, 0.7202], ["O", 0.0186, 0.3545, 0.3518], ["O", 0.9687, 0.7966, 0.8818], ["Hf", 0.8216, 0.6255, 0.6132], ["O", 0.5774, 0.1141, 0.9261], ["Hf", 0.8405, 0.3765, 0.1314], ["Hf", 0.8813, 0.9106, 0.5397], ["O", 0.0712, 0.1422, 0.3748], ["Hf", 0.8282, 0.6306, 0.293], ["Hf", 0.5465, 0.9903, 0.6833], ["Hf", 0.6888, 0.5329, 0.8808], ["O", 0.5553, 0.8855, 0.3376], ["O", 0.2344, 0.347, 0.8109], ["O", 0.0115, 0.6833, 0.3557], ["O", 0.4368, 0.6836, 0.5206], ["Hf", 0.2107, 0.9972, 0.7026], ["O", 0.6968, 0.2609, 0.0867], ["O", 0.2493, 0.2969, 0.3138], ["Si", 0.035, 0.1569, 0.0483], ["O", 0.8789, 0.7896, 0.6789], ["O", 0.0265, 0.016, 0.0682], ["O", 0.8105, 0.4656, 0.9875], ["O", 0.6028, 0.1452, 0.6328], ["Hf", 0.0466, 0.5233, 0.442], ["O", 0.5513, 0.4501, 0.9939], ["O", 0.9225, 0.5184, 0.2027], ["O", 0.7938, 0.7706, 0.4479], ["O", 0.767, 0.2798, 0.8024], ["O", 0.5572, 0.1968, 0.4036], ["O", 0.402, 0.263, 0.9697], ["O", 0.881, 0.3066, 0.5875], ["Si", 0.4697, 0.1482, 0.0174], ["O", 0.7785, 0.8095, 0.0127], ["O", 0.997, 0.3235, 0.7915], ["O", 0.7273, 0.6763, 0.7853], ["O", 0.3854, 0.0285, 0.027], ["O", 0.8092, 0.0199, 0.856]]}, "structure_after_r2scan": {"lattice_angstrom": [[10.938, 0.084, -0.36], [0.084, 11.584, 0.123], [-0.36, 0.123, 10.866]], "sites_fractional": [["O", 0.5406, 0.8647, 0.0769], ["Hf", 0.6005, 0.8051, 0.4895], ["Hf", 0.4375, 0.9674, 0.2073], ["O", 0.6754, 0.4618, 0.2305], ["Hf", 0.5003, 0.5252, 0.5809], ["O", 0.0859, 0.3775, 0.4989], ["O", 0.1551, 0.2167, 0.127], ["Hf", 0.6096, 0.2716, 0.2469], ["O", 0.0908, 0.8381, 0.2285], ["O", 0.2506, 0.8184, 0.6603], ["Hf", 0.1726, 0.9783, 0.3718], ["O", 0.5211, 0.1358, 0.1525], ["O", 0.9284, 0.2169, 0.0335], ["O", 0.5934, 0.8808, 0.8341], ["O", 0.3905, 0.0081, 0.7674], ["Hf", 0.5343, 0.5397, 0.1263], ["O", 0.4604, 0.9059, 0.5714], ["O", 0.1776, 0.524, 0.2551], ["Hf", 0.2459, 0.7028, 0.2544], ["O", 0.3984, 0.6029, 0.2394], ["O", 0.1188, 0.1605, 0.8961], ["Hf", 0.1272, 0.8675, 0.0337], ["O", 0.1885, 0.6855, 0.0709], ["O", 0.0004, 0.8854, 0.4246], ["O", 0.6396, 0.6165, 0.4855], ["O", 0.6174, 0.6522, 0.9985], ["O", 0.3447, 0.4743, 0.4688], ["O", 0.886, 0.5508, 0.4722], ["O", 0.0455, 0.9482, 0.6728], ["O", 0.3537, 0.477, 0.6881], ["Hf", 0.4138, 0.4161, 0.8639], ["Si", 0.3459, 0.8128, 0.5542], ["Si", 0.6475, 0.7646, 0.0865], ["O", 0.8783, 0.0859, 0.4989], ["O", 0.6909, 0.9304, 0.5975], ["O", 0.3016, 0.0439, 0.283], ["O", 0.5735, 0.3784, 0.5278], ["Si", 0.997, 0.7807, 0.3262], ["O", 0.6331, 0.6894, 0.2149], ["Hf", 0.4241, 0.8867, 0.9142], ["O", 0.4657, 0.3808, 0.1982], ["O", 0.2381, 0.0174, 0.5315], ["O", 0.3394, 0.5164, 0.9914], ["O", 0.3856, 0.2472, 0.5708], ["O", 0.3084, 0.849, 0.1544], ["Si", 0.8544, 0.3526, 0.7203], ["Hf", 0.2545, 0.3568, 0.5944], ["O", 0.0226, 0.6528, 0.6431], ["O", 0.5619, 0.492, 0.7571], ["Hf", 0.7597, 0.1677, 0.9337], ["Hf", 0.3299, 0.4365, 0.2956], ["O", 0.3807, 0.7242, 0.9318], ["Hf", 0.7974, 0.8459, 0.8672], ["Si", 0.5287, 0.2451, 0.533], ["O", 0.8694, 0.7357, 0.2746], ["Hf", 0.9251, 0.2359, 0.4446], ["O", 0.1472, 0.1914, 0.6669], ["O", 0.1718, 0.6417, 0.8415], ["Si", 0.1177, 0.262, 0.7909], ["Si", 0.1315, 0.2385, 0.2695], ["O", 0.8165, 0.4884, 0.7261], ["O", 0.7928, 0.2729, 0.3172], ["O", 0.2142, 0.9021, 0.8797], ["O", 0.2808, 0.8176, 0.4121], ["Si", 0.2679, 0.6399, 0.9566], ["Hf", 0.0845, 0.7752, 0.7525], ["O", 0.0163, 0.3321, 0.2694], ["O", 0.9922, 0.8122, 0.9199], ["Hf", 0.8465, 0.6451, 0.6302], ["O", 0.5861, 0.1092, 0.9167], ["Hf", 0.8515, 0.3659, 0.1459], ["Hf", 0.8811, 0.9264, 0.5602], ["O", 0.072, 0.1339, 0.3482], ["Hf", 0.7642, 0.6043, 0.334], ["Hf", 0.5608, 0.0061, 0.6992], ["Hf", 0.7014, 0.5333, 0.8793], ["O", 0.5471, 0.8859, 0.3379], ["O", 0.2304, 0.3493, 0.7932], ["O", 0.0894, 0.674, 0.3757], ["O", 0.4419, 0.7016, 0.5538], ["Hf", 0.208, 0.0199, 0.704], ["O", 0.7093, 0.2562, 0.0899], ["O", 0.2517, 0.2893, 0.3363], ["Si", 0.0615, 0.1518, 0.031], ["O", 0.8886, 0.8113, 0.7078], ["O", 0.0553, 0.019, 0.0696], ["O", 0.828, 0.4619, 0.9983], ["O", 0.5967, 0.162, 0.6378], ["Hf", 0.0341, 0.5027, 0.3723], ["O", 0.5671, 0.4444, 0.9791], ["O", 0.8964, 0.5124, 0.2446], ["O", 0.7902, 0.7723, 0.4899], ["O", 0.7605, 0.2872, 0.8071], ["O", 0.5461, 0.1982, 0.3953], ["O", 0.4126, 0.2588, 0.945], ["O", 0.8543, 0.309, 0.5828], ["Si", 0.4746, 0.1429, 0.0029], ["O", 0.7724, 0.8174, 0.045], ["O", 0.9911, 0.332, 0.7865], ["O", 0.7447, 0.6831, 0.7939], ["O", 0.3849, 0.0308, 0.0153], ["O", 0.806, 0.0201, 0.8575]]}, "run_times": ["r²SCAN and HSE06 on the channel in our DFT code, 2 runs (3 to 12 atoms): 17 to 235 s each on 16 vCPUs (AMD EPYC, Intel Xeon).", "melt, quench and vibrations of the glass with PET-MAD, 6 runs (102 atoms): 1,969 to 2,621 s each on 4 vCPUs (AMD EPYC).", "r²SCAN relaxation of the glass in our DFT code, 6 runs (102 atoms): 174 to 953 s each on 16 vCPUs (AMD EPYC, Intel Xeon).", "levels of the glass in our DFT code, once with HSE06 and twice with dielectric-dependent PBE0, 6 runs (102 atoms): 341 to 704 s each on 16 vCPUs (AMD EPYC, Intel Xeon).", "melt and quench of the film with PET-MAD, 16 runs (153 atoms): 991 to 2,753 s each on 4 vCPUs (AMD EPYC, Intel Xeon).", "relaxation of the sheet on the film with PET-MAD and D3, 16 runs (189 atoms): 344 to 737 s each on 4 vCPUs (AMD EPYC, Intel Xeon).", "r²SCAN+rVV10 relaxation of the stack in our DFT code, 16 runs (189 atoms): 135 to 258 s each on 16 vCPUs (AMD EPYC, Intel Xeon)."]}